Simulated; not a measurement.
{"formula": "CuFeO2", "space_group": "R-3m", "property": "relaxed structure and ground state", "method": {"name": "PBE+D3", "program": "dft", "in_general": "The crystal is relaxed with density functional theory in a plane-wave PAW code, using PBE+D3, with spin. That is PBE, a GGA functional, with the D3(BJ) correction for dispersion forces. DFT starts from a learned potential's guess (PET-MAD or PET-OMat) where that lies near the starting structure, and from the starting structure too where the guess goes far. A few collinear magnetic orders are tried wherever a moment survives, and the relaxation keeps the starting symmetry unless such an order lowers it. All this is at 0 K, for perfectly ordered crystals, without zero-point energy, spin–orbit coupling or a Hubbard U."}, "caution": "Some of these results are doubtful; see the notes after them.", "structure": {"cell": {"a": 3.024, "c": 17.161}, "sites": [["Cu", "3a", 0, 0, 0], ["Fe", "3b", 0, 0, 0.5], ["O", "6c", 0, 0, 0.1065]], "relaxed_in": "PBE+D3", "starting_structure": "a measured one from the Crystallography Open Database", "before_relaxation": {"space_group": "R-3m", "cell": {"a": 3.035, "c": 17.166}, "sites": [["Cu", "3a", 0, 0, 0], ["Fe", "3b", 0, 0, 0.5], ["O", "6c", 0, 0, 0.104]]}}, "values": {"volume_Å3_per_atom": 11.33, "density_g_per_cm3": 5.55, "formation_energy_eV_per_atom": -0.872, "band_gap_eV": 0.17, "least_direct_gap_eV": 0.25, "magnetic_order": "antiferromagnetic", "net_spin_moment_μB_per_formula_unit": 0.0, "largest_atomic_spin_moment_μB": 3.55}, "measured": ["Measured at an unlisted temperature: a = 3.035 Å and c = 17.166 Å (Solid State Sciences 5, 1239, 2003; COD 1533117). The relaxed volume is 0.8% smaller. In the measured cell, the relaxed fractional coordinates put every atom within 0.05 Å of its measured place."], "notes_on_the_results": {"notes": ["Relaxed CuFeO₂: space group R-3m, 4 atoms in the primitive cell, 11.33 Å³ per atom, 5.55 g/cm³", "Neighbours: Cu has 2 O at 1.83 Å (180° apart). Fe has 6 O at 2.03 Å [FeO₆ octahedron, angles 84 to 96°]. O has 1 Cu at 1.83 Å and 3 Fe at 2.03 Å. The shortest Cu–Cu distance is 3.02 Å, Fe–Fe 3.02 Å and Cu–Fe 3.35 Å.", "Formation energy: −0.872 eV per atom, from fcc Cu (space group Fm-3m), ferromagnetic bcc Fe (space group Im-3m) and O₂ molecules.", "Magnetism: antiferromagnetic, with no net moment. Spins are opposed in 2/3 of the Fe–Fe pairs at 3.02 Å. The moments within atomic spheres, whose radii are about 0.4 of each atom's shortest bond and so grow with it, are Fe ±3.55, O ±0.08 μB.", "This is the lowest state found from 17 collinear starts. On the structure relaxed from parallel spins, rougher runs with fewer k-points give the states these energies in meV per Fe, by the share of Fe–Fe pairs that are opposed: this order (2/3 at 3.01 Å, 1/3 at 5.21 Å and 2/3 at 6.02 Å), −107; 2/3 at 3.01 Å, 1/3 at 5.21 Å and half at 6.02 Å, −102; 2/3 at 3.01 Å, 2/3 at 5.21 Å and 1/3 at 6.02 Å, −101; 2/3 at 3.01 Å, 2/3 at 5.21 Å and 1/6 at 6.02 Å, −92; parallel, 0. With each relaxed and with the full k-points, this state lies 118 meV per Fe below parallel spins. The list leaves out further states, from −64 up.", "By our own fit to the orders' energies, the Fe–Fe pairs at 3.01 Å favour opposed spins, yet this order has 1/3 of them parallel. So a non-collinear order, which this search leaves out, is likely to be lower.", "This order strains the crystal by up to 0.9% and shifts atoms by up to 0.01 Å, which is averaged out in the structure above.", "Band gap (PBE+D3): 0.17 eV, indirect. The least direct gap is 0.25 eV. That is in the zone of the magnetic cell, which is 4 times as large as the crystal's primitive cell and folds its bands."]}, "run_times": {"this_calculation": ["PBE+D3 single point, 21 runs: from 4 s (4 atoms, 256 k-points, spin-polarised, light settings) to 42 s (16 atoms, 100 k-points, spin-polarised, light settings) on 4 vCPUs, summing to 4.8 min.", "PBE+D3 single point, 2 runs (16 atoms, spin-polarised): 7 s (400 k-points, light settings) and 14 s (216 k-points) on 16 vCPUs (AMD EPYC).", "PBE+D3 relaxation, 3 runs (4 atoms): from 13 s (1,323 k-points, 2 steps) to 18 s (864 k-points, 8 steps) on 4 vCPUs (Intel Xeon), summing to 46 s.", "PBE+D3 relaxation, 3 runs: from 9 s (4 atoms, 5,776 k-points, 4 steps) to 15 s (4 atoms, 5,324 k-points, spin-polarised, 5 steps) on 16 vCPUs, summing to 36 s.", "PBE+D3 single point with band energies, 2 runs (16 atoms, 216 k-points, spin-polarised): 21 s (bands at 190 k-points) and 22 s (bands at 25 k-points) on 16 vCPUs.", "s-dftd3, D3 dispersion energies at several volumes (4 atoms): 2 s on 4 vCPUs (AMD EPYC).", "Together these used 49 vCPU-minutes."]}}